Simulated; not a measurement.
{"kind": "a ferroelectric domain wall's energy and its barrier to moving", "material": "InN", "phase": "wurtzite (P6₃mc), whose non-polar parent has flat hexagonal layers. That phase is assumed, and needn't be the stable one, nor switch in practice", "condition": "on its own relaxed lattice", "wall": "180° wall on (10-10), the zigzag inversion boundary IDB*", "method": "Plane-wave PAW DFT at 0 K, with no applied field and no zero-point energy, in our DFT code, whose builds are named with the runs below. The main method is r²SCAN+rVV10, on whose forces the structures were relaxed. The periodic cell has 36 sites and two walls, and is 28 Å long. Its first two vectors are the single domain's, and its third was free. The two domains were joined at a plane and relaxed, from 3 starts. The learned potential PET-MAD then relaxed 15 shaken or shifted copies of one wall, and found no other low form that passed our tests. The step is a climbing elastic band of 7 images, on which one wall moves by 3.06 Å to its next like place, everywhere at once. PET-MAD relaxed 4 starting paths, and DFT 1 of them, with steps that the potential proposed. All that was done again in r²SCAN and PBEsol, each from its own relaxed crystal. The values in LDA and HSE06 are single points on the main method's structures, stretched to each one's own lattice, which tend to agree better than separate relaxations would. Our DFT code's energies are on a 3×5×1 k-mesh through Γ, where the relaxations had it shifted, at a cutoff of 540 eV (510 in HSE06). Its search for lower electronic states was on for each of those points. They began as closed shells, and all of the main method's were also tested with spin. A real wall moves far more easily, by small nuclei and with the help of heat.", "numerical_checks": "In a few early wurtzites and PbTiO₃, VASP's wall energies and barriers on the same structures lay within 3% of these. In 19 walls a search three times as wide changed no energy by over 0.1%, and lowered no barrier by over 3.4 mJ/m² (7%). In short cells of 17 wurtzites and PbTiO₃ the RPA's wall energies lay 3 to 14% over r²SCAN's, and its barriers within 9%. In AgI, CuI and CuBr its energies were 25 to 290% higher, and its barriers up to 41%. In nine fluorites its energies lay within 3%, but for the Pbca wall's, which were about 10 mJ/m² (35 to 71%) lower, and its barriers were up to 54% higher. In longer cells GaN's values moved by under 1%, and the energy and barrier of PbTiO₃'s 90° wall by 1.5 and 11%.", "series": ["Domain walls in InN, on its own relaxed lattice, changing the wall", "The 180° wall on (10-10), the zigzag inversion boundary IDB*, in bulk InN that is strained across its polar axis, changing the biaxial strain", "The 180° wall on (10-10), the zigzag inversion boundary IDB*, in crystals of the wurtzite family on their own lattices, changing the crystal"], "lab_check": "No measured barrier or binding energy was found, nor any directly measured wall energy, so those are unchecked. The main method met five of six marks on walls' structure and gap, which were set beforehand. At GaN's (10-10) wall one domain's Ga layers lie 7.5 pm along c from the other's N layers, against a measured 8 ± 1 (7% less), and the wall expands by 4.7 pm, against 0 ± 4, which is the miss (1.7% of the planes' spacing; Labat et al., doi:10.1021/acsnano.5b03857). That plane is lower than (11-20), as is seen. The gap there is unchanged within 0.4%, where luminescence suggests a fall of 0.55% (arXiv:1607.04036). That met its mark only barely, so small changes of a gap shouldn't be trusted. In GaN with 31% Sc, the steps between facing columns are 2% larger for the metals, and 15% smaller for N, than those imaged in a film that its authors modelled at that share (arXiv:2312.08645).", "doubts": ["Some of these results are doubtful; see the notes after them."], "wall_energy_mJ_per_m2": {"r²SCAN+rVV10": 225.7, "r²SCAN": 207.7, "PBEsol": 205.2, "LDA": 225.7, "HSE06": 201.0}, "barrier_to_one_step_mJ_per_m2": {"r²SCAN+rVV10": 360.6, "r²SCAN": 356.7, "PBEsol": 353.5, "LDA": 376.2, "HSE06": 366.8}, "agreement": "The methods agree on the sign of the wall's energy, and span 11% of the largest value. The methods agree on the sign of the barrier, and span 6% of the largest value.", "frame": "The wall lies in the xy plane, with the domain A above it and B below, and a step moves it upwards, so that B grows. From the non-polar parent, A's cations are shifted against its anions towards +x, and B's towards −x, and at a 90° wall both towards +z as well. A row is a line of atoms along x.", "in_r²SCAN+rVV10": {"single_domain": {"lattice_Å": {"a": 3.538, "c": 5.705}}, "expansion_across_the_wall_pm": 6, "offset_of_A's_cation_lattice_from_B's_along_x_and_y_pm": [69, 0], "rows_across_the_wall": {"columns": "element, height above the wall (Å), shift along x (Å) from the middle of its three anions in the basal plane and the two along c", "rows": ["In -5.1 -0.687", "In -4.1 -0.693", "In -2.0 -0.682", "In -1.0 -0.523", "In 1.0 0.523", "In 2.0 0.682", "In 4.1 0.694", "In 5.1 0.687", "In 7.1 0.688"]}, "bonds_and_charges": {"about": "An ion's neighbours are the counter-ions within 1.27 times the mean of its three shortest bonds.", "in_a_domain": {"In": {"ions_by_number_of_neighbours": {"4": 2}, "shortest_mean_longest_bond_Å": [2.155, 2.158, 2.165], "least_and_most_Bader_charge": [1.55, 1.55]}, "N": {"least_and_most_Bader_charge": [-1.55, -1.55]}}, "within_2.9_Å_of_the_wall": {"In": {"ions_by_number_of_neighbours": {"4": 4}, "shortest_mean_longest_bond_Å": [2.135, 2.154, 2.204], "least_and_most_Bader_charge": [1.55, 1.57]}, "N": {"least_and_most_Bader_charge": [-1.57, -1.55]}}, "the_same_at_the_top_of_the_step": {"In": {"ions_by_number_of_neighbours": {"3": 1, "4": 2}, "shortest_mean_longest_bond_Å": [2.101, 2.141, 2.259], "least_and_most_Bader_charge": [1.53, 1.57]}, "N": {"least_and_most_Bader_charge": [-1.58, -1.55]}}}, "step": {"wall's_area_in_the_cell_Å2": 20.2, "images'_energies_meV": [0, 232, 453, 424, 392, 454, 376, 146, 0], "share_of_the_step's_dipole_by_formal_charges": [0.0, 0.14, 0.33, 0.41, 0.54, 0.67, 0.78, 0.9, 1.0], "furthest_move": "N, by 0.69 Å", "order": "The cell's 2 moving rows go one after another."}}, "in_r²SCAN": {"lattice_Å": {"a": 3.547, "c": 5.722}}, "in_PBEsol": {"lattice_Å": {"a": 3.537, "c": 5.713}}, "beyond_DFT": {"about": "Single points in a shorter cell, of 20 atoms, on the main method's structures and lattice. The RPA is on r²SCAN's orbitals, at 570 eV with a screening cutoff of 400 eV, and its convergence wasn't tested. Our DFT code warned of large_rpa_mesh_correction.", "wall_energy_and_barrier_mJ_per_m2": {"RPA": [218, 380], "r²SCAN": [211, 360]}}, "band_edges": {"about": "On the k-mesh, with the potentials lined up in the middles of the domains.", "r²SCAN+rVV10": {"gap_of_a_single_domain_eV": 0.067, "gap_of_the_cell_with_walls_eV": 0.082, "shifts_of_its_valence_and_conduction_edges_eV": [0.01, 0.02]}, "HSE06": {"gap_of_a_single_domain_eV": 0.718, "gap_of_the_cell_with_walls_eV": 0.752, "shifts_of_its_valence_and_conduction_edges_eV": [0.0, 0.03]}}, "structure_in_r²SCAN+rVV10": {"about": "The atoms within 5.5 Å of the plane where the domains were joined, in Å.", "cell": [[5.705, 0.0, 0.0], [0.0, 3.538, 0.0], [0.0, 1.769, 27.701]], "atoms": ["In -0.264 1.769 -5.127", "N 3.276 1.769 -5.132", "In 2.584 0.000 -4.118", "N 0.423 0.000 -4.109", "In -0.259 0.000 -2.057", "N 3.286 0.000 -2.075", "In 2.618 1.769 -1.074", "N 0.413 1.769 -1.067", "In 0.397 1.769 1.088", "N 2.601 1.769 1.081", "In 3.273 3.538 2.071", "N -0.272 3.538 2.088", "In 0.431 3.538 4.131", "N 2.592 3.538 4.123", "In 3.279 1.769 5.142", "N -0.261 1.769 5.146"]}, "notes_on_the_results": {"doubts": ["In r²SCAN+rVV10 the filled and empty levels of one structure lie only 0.06 eV apart, so its charges may not be where they are named.", "In LDA the filled and empty levels of one structure lie only 0.00 eV apart, so its charges may not be where they are named.", "In r²SCAN the filled and empty levels of one structure lie only 0.08 eV apart, so its charges may not be where they are named.", "In PBEsol the filled and empty levels of one structure lie only 0.00 eV apart, so its charges may not be where they are named."]}, "run_times": ["r²SCAN+rVV10 relaxation of the unit cell in our DFT code, with starts or steps proposed by the learned potential PET-MAD, and its Berry phases (4 atoms): 31 s on 8 vCPUs (AMD EPYC).", "r²SCAN+rVV10 relaxations and elastic bands of a clean wall in our DFT code, with starts or steps proposed by the learned potential PET-MAD, 2 runs (20 to 36 atoms): 151 to 241 s each on 16 vCPUs (AMD EPYC, Intel Xeon).", "r²SCAN+rVV10 single points in our DFT code, with a search for lower electronic states (36 atoms): 112 s on 16 vCPUs (AMD EPYC).", "LDA relaxation of the unit cell in our DFT code, with starts or steps proposed by the learned potential PET-MAD (4 atoms): 38 s on 8 vCPUs (AMD EPYC).", "LDA single points in our DFT code, with a search for lower electronic states (36 atoms): 28 s on 16 vCPUs (AMD EPYC).", "HSE06 relaxation of the unit cell in our DFT code, with starts or steps proposed by the learned potential PET-MAD (4 atoms): 29 s on 8 vCPUs (AMD EPYC).", "HSE06 single points in our DFT code, with a search for lower electronic states (36 atoms): 19 s on one H200.", "r²SCAN relaxation of the unit cell in our DFT code, with starts or steps proposed by the learned potential PET-MAD, and its Berry phases (4 atoms): 30 s on 8 vCPUs (AMD EPYC).", "r²SCAN relaxations and elastic bands of a clean wall in our DFT code, with starts or steps proposed by the learned potential PET-MAD (36 atoms): 205 s on 16 vCPUs (AMD EPYC).", "r²SCAN single points in our DFT code, with a search for lower electronic states (36 atoms): 20 s on 16 vCPUs (AMD EPYC).", "PBEsol relaxation of the unit cell in our DFT code, with starts or steps proposed by the learned potential PET-MAD (4 atoms): 35 s on 8 vCPUs (AMD EPYC).", "PBEsol relaxations and elastic bands of a clean wall in our DFT code, with starts or steps proposed by the learned potential PET-MAD (36 atoms): 254 s on 16 vCPUs (AMD EPYC).", "PBEsol single points in our DFT code, with a search for lower electronic states (36 atoms): 20 s on 16 vCPUs (AMD EPYC).", "single point with r²SCAN, then the RPA, in our DFT code, 3 runs (20 atoms): 22 to 24 s each on one H200."]}